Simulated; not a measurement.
{"formula": "La2SnO5", "space_group": "Pnma", "property": "Seebeck coefficient against doping and temperature", "of": {"carriers": "holes"}, "method": {"name": "Boltzmann equation at a constant relaxation time, on r²SCAN's bands with spin–orbit coupling", "program": "The DFT code and BoltzTraP2 26.3.1", "known_error": "In our only tests with gaps over 1 eV in r²SCAN, on three oxides and TiCoSb, whose gaps reach 2.2 eV, it fell short of all 14 measured coefficients, typically by a third. Our checks add no k-points between the lines that a note describes, so a value can occasionally be off by several times what they show, above all where many bands cross near an edge, as in a supercell."}, "notes": ["Each mass is that of one parabolic band with as many holes and the same conductivity or Seebeck coefficient.", "The values without an axis are for grains of all orientations side by side.", "While one sign of carrier conducts, the coefficient depends on how the relaxation time changes with energy, and not on its length. The second set of values has scattering in proportion to the density of states, which in doped crystals missed measurements by more, nearly always falling short, and sometimes had the wrong sign.", "Doping only moves the Fermi level in the static crystal's bands, which is crude at 10²¹ per cm³. Phonon drag and polarons are left out, and whether the crystal can be so doped or so heated isn't calculated.", "The remaining notes are on the crystal's structure and ground state.", "The gap in r²SCAN is typically 20 to 30% too narrow, by our tests."], "caution": "Some of these results are doubtful; see the notes after them.", "values": {"net_doping_per_cm3": [1e+18, 1e+19, 1e+20, 1e+21], "seebeck_coefficient_microvolt_per_K": {"300 K": [751, 552, 354, 155], "600 K": [812, 613, 415, 218], "900 K": [851, 653, 454, 257]}, "seebeck_coefficient_with_scattering_by_density_of_states_microvolt_per_K": {"300 K": [718, 520, 322, 128], "600 K": [794, 596, 398, 202], "900 K": [840, 641, 443, 247]}, "seebeck_coefficient_by_axis_microvolt_per_K": {"a": {"300 K": [769, 571, 373, 175], "600 K": [820, 621, 423, 224], "900 K": [850, 651, 453, 254]}, "b": {"300 K": [777, 579, 380, 181], "600 K": [832, 633, 435, 237], "900 K": [890, 691, 493, 298]}, "c": {"300 K": [739, 540, 342, 141], "600 K": [803, 604, 406, null], "900 K": [null, null, null, null]}}, "conductivity_over_relaxation_time_1e18_per_ohm_m_s": {"300 K": [0.0042, 0.042, 0.42, 3.6], "600 K": [0.0024, 0.024, 0.24, 2.2], "900 K": [0.0017, 0.017, 0.17, 1.6]}, "conductivity_over_relaxation_time_by_axis_1e18_per_ohm_m_s": {"a": {"300 K": [0.0028, 0.028, 0.28, 2.5], "600 K": [0.0018, 0.018, 0.18, 1.6], "900 K": [0.0013, 0.013, 0.13, 1.2]}, "b": {"300 K": [0.0018, 0.018, 0.18, 1.7], "600 K": [0.0012, 0.012, 0.12, 1.2], "900 K": [0.001, 0.01, 0.1, 0.97]}, "c": {"300 K": [0.0081, 0.081, 0.8, 6.6], "600 K": [0.0043, 0.043, 0.42, null], "900 K": [null, null, null, null]}}, "fermi_level_below_the_valence_band_top_eV": {"300 K": [-0.18, -0.12, -0.06, 0.01], "600 K": [-0.41, -0.29, -0.17, -0.04], "900 K": [-0.65, -0.47, -0.29, -0.11]}, "conductivity_mass_in_electron_masses": {"300 K": [6.6, 6.6, 6.7, 7.8], "600 K": [12, 12, 12, 13], "900 K": [16, 16, 16, 17]}, "seebeck_mass_in_electron_masses": {"300 K": [7.3, 7.3, 7.3, 6.4], "600 K": [5.9, 5.9, 5.9, 5.6], "900 K": [5.3, 5.3, 5.3, 5.2]}, "highest_power_factor_over_relaxation_time_1e10_W_per_m_K2_s": {"300 K": 9.2, "600 K": 10, "900 K": 11}, "doping_at_that_power_factor_per_cm3": {"300 K": 7e+20, "600 K": 1e+21, "900 K": 1e+21}, "seebeck_coefficient_at_that_power_factor_microvolt_per_K": {"300 K": 192, "600 K": 218, "900 K": 257}, "gap_of_these_bands_eV": 3.48}, "structure": {"cell": {"a": 7.729, "b": 3.896, "c": 16.436}, "sites": [["La", "4c", 0.1204, 0.25, 0.0824], ["La", "4c", 0.1321, 0.25, 0.7445], ["Sn", "4c", 0.1185, 0.25, 0.4286], ["O", "4c", 0.2828, 0.25, 0.3295], ["O", "4c", 0.3448, 0.25, 0.4959], ["O", "4c", 0.3914, 0.25, 0.6719], ["O", "4c", 0.4137, 0.25, 0.9662], ["O", "4c", 0.4122, 0.25, 0.15]], "relaxed_in": "r²SCAN", "starting_structure": "a calculated one from the Alexandria database"}, "ground_state": {"method": "r²SCAN", "program": "dft", "energy_above_hull_meV_per_atom": 54, "magnetic_order": "none"}, "notes_on_the_results": {"notes": ["The holes are so heavy that they may hop rather than move in bands, which the calculation assumes.", "The bands have a gap of 3.48 eV, against a gap of 3.48 eV without spin–orbit coupling. r²SCAN puts empty f bands too low and filled ones too high, so these results would be unreliable if the narrow f bands of La lay near a band edge, which this calculation doesn't tell.", "The sums count the calculated bands' states within 1.2 eV of the band edges, with BoltzTraP2's limit on the Fermi function's argument (fd._FD_XMAX) set to 60. For the second set, our script finds the mean squared velocity at each energy in bins of 0.005 meV, on up to eight randomly shifted k-meshes.", "BoltzTraP2 interpolated the bands from 369 k-points that symmetry leaves distinct, and misses further points near the edges by about 1 meV. The crystal's lattice planes lie up to 16.4 Å apart, so each k-point near a band edge was put on a line of 16 across the zone, at right angles to those planes. As a check, the sums were repeated with lines of half as many, and with a Fourier series that is smoother from one line to the next, each time with other random shifts. That changes the given tables of Seebeck coefficients and conductivities by 5% or less, with a coefficient's size taken as at least 86 μV/K and at most 500. Any that it changes by over 5%, or doesn't give, is null, as is an axis's coefficient wherever its conductivity is. So is any mass or power factor that rests on one, or itself changes by over 10%, or whose best doping isn't settled.", "The highest power factor is sought among the dopings of 10¹⁷ to 10²¹ per cm³ that give the coefficient the carriers' own sign, and leave the Fermi level within 0.5 eV of the gap. At 600 and 900 K it is still rising at one of those limits."]}, "run_times": {"this_property": ["r²SCAN+SOC single point with band energies, 3 runs (32 atoms, 20 k-points): from 31 s (bands at 24 k-points) to 2.1 min (bands at 72 k-points) on 16 vCPUs, summing to 3.7 min.", "r²SCAN+SOC single point with band energies, 2 runs (32 atoms, 20 k-points): 5.4 min (bands at 139 k-points) and 7.2 min (bands at 138 k-points) on 16 vCPUs (Intel Xeon).", "BoltzTraP2, band interpolation and Boltzmann transport, 3 runs (32 atoms, 32 bands): from 14 s (200 irreducible k-points) to 24 s (369 irreducible k-points) on 4 vCPUs (AMD EPYC), summing to 61 s.", "Together these used 4.4 vCPU-hours."]}}